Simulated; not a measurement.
{"formula": "Mg2RuGa3", "space_group": "P6_3/mmc", "property": "electric field gradients and quadrupole couplings", "method": {"name": "r²SCAN", "program": "dft", "known_error": "In our tests on 74 crystals, none a known magnet or with a U, 83 quadrupole couplings lay typically 10% from the measured ones, but small ones can be far off, and in four salts with nearly degenerate d orbitals Fe's Mössbauer splittings were mostly 1.6 to 3 times too large."}, "notes": ["The gradients are for atoms at rest. Vzz is the tensor's principal value of largest size. A coupling is the size of eQVzz/h, for the isotope's tabulated quadrupole moment Q (Stone, IAEA, INDC(NDS)-0833, 2021).", "The gradients are those of the magnetic state, whose order, uneven filling of the orbitals or slight distortion can give a site a gradient or an asymmetry that the structure's symmetry forbids. Where it makes a site's atoms differ, the largest is given. An NQR line leaves out the hyperfine field of that order, which would split it."], "caution": "Some of these results are doubtful; see the notes after them.", "values": {"sites": {"Mg": {"Vzz_1e21_V_per_m2": 1.25, "asymmetry": 0.0, "isotope": "25Mg", "quadrupole_coupling_size_MHz": 6.02, "highest_NQR_line_MHz": 1.81}, "Ru": {"Vzz_1e21_V_per_m2": -2.3, "asymmetry": 0.0, "isotope": "101Ru", "quadrupole_coupling_size_MHz": 25.5, "highest_NQR_line_MHz": 7.66}, "Ga": {"Vzz_1e21_V_per_m2": -9.88, "asymmetry": 0.71, "Vzz_axis": "along c", "isotope": "69Ga", "quadrupole_coupling_size_MHz": 40.9, "highest_NQR_line_MHz": 22.1}}}, "structure": {"cell": {"a": 5.208, "c": 8.437}, "sites": [["Mg", "4f", "1/3", "2/3", 0.0449], ["Ru", "2a", 0, 0, 0], ["Ga", "6h", 0.8343, 0.6686, 0.25]], "relaxed_in": "r²SCAN", "starting_structure": "a calculated one from the Alexandria database"}, "ground_state": {"method": "r²SCAN", "program": "dft", "energy_above_hull_meV_per_atom": 48, "magnetic_order": "ferromagnetic"}, "notes_on_the_results": {"notes": ["By Löwdin's projections, Ga's p orbital along the axis of Vzz holds 1.11 electrons, and the two across it 0.77 each on average. These counts move charge from anions to cations, so they compare only between sites with like neighbours, and to about 0.03 electron. In our tests such counts followed large changes of a gradient, but not always those of about 10%.", "At Mg and Ru, a coarser mesh of k-points may change the gradient by up to a quarter, or by 0.04 × 10²¹ V/m² where it is small.", "The remaining notes are on the crystal's structure and ground state.", "The crystal lies 48 meV per atom above another structure of this formula, one built by analogy with a form of Mg₂MnGa₃, in space group Cmcm.", "DFT often gives a metal weak moments that the real one lacks, so this one's may not be real."]}, "run_times": {"this_property": ["r²SCAN single point with electric field gradients, 2 runs (12 atoms, spin-polarised): 42 s (1,152 k-points) and 42 s (600 k-points) on 16 vCPUs (Intel Xeon).", "r²SCAN single point (12 atoms, 600 k-points, spin-polarised): 1.8 min on 16 vCPUs (Intel Xeon).", "Together these used 51 vCPU-minutes."]}}